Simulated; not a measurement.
{"material": "amorphous Zr₀.₉Y₀.₁O₁.₉₅ on AlGaAs₂", "family": "amorphous insulators on silicon, germanium and other cubic channels", "design": {"channel": "AlGaAs2", "host": "Zr", "guest": "Y", "share": 0.1, "nitrogen": 0}, "what": "one periodic stack of amorphous Zr₀.₉Y₀.₁O₁.₉₅ and AlGaAs₂(001), with two interfaces", "formula": "Al24Ga24Y4Zr38As40O94", "method": "A stack is periodic, with two abrupt interfaces on AlGaAs₂(001), and has no native oxide, interlayer, hydrogen or fixed charge. Both of the channel's faces end in Al and Ga. The insulator has just enough extra anions to take the electrons of the faces' cut bonds. The channel is an unstrained, ordered cell of eight atoms, and not a random alloy. The insulator was melted and quenched between the faces by the learned potential PET-MAD, with every mass set to 25 u, under restraints that keep the channel whole, its back bonds free of anions, the anions apart and the film unpolarised. Then r²SCAN relaxed it for up to about eight steps at one k-point, with the channel's inner planes held, and lined up the two sides by the potentials at their atoms. The insulator's edges are medians over 6 cells of the glass alone, which PET-MAD quenched and r²SCAN relaxed. They are from PBE0 with 1/ε∞ of exact exchange, in one snapshot of PET-MAD's zero-point and 300 K vibrations. The channel's edges are HSE06's at r²SCAN's lattice, with the valence edge raised as spin–orbit coupling raises r²SCAN's. The code is our DFT code, but for the channel's lattice and spin–orbit shift and the glass's ε∞, which are VASP's.", "check_against_measurements": {"summary": "This method failed its check, against internal photoemission from one group on 12 channels and photoemission from seven groups on silicon. Between channels, a change in the insulator's conduction edge over the channel's valence edge was 0.68 eV off (root mean square), where 0.5 was allowed and predicting no change gives 0.70. A change of insulator was 0.69 eV off for electrons, against 0.64, and 0.87 for holes, against 0.92. Without silica, both were about twice as far off as predicting no change. Against internal photoemission, the conduction edges of insulators other than silica lay 0.5 eV too low on silicon, on average, and 0.5 eV too high on germanium. Barriers for holes were 0.7 eV too high on average, and Al₂O₃'s and HfO₂'s on silicon 0.9 to 2.3 eV too high. Nine of the alloy channels weren't compared, SiGe among them. The channel's gap, which the barrier for electrons subtracts, is unchecked, as are the density, the permittivity and the bonds.", "properties": {}}, "caveats": ["The potential feels no long-range field, and it sets where the ions near the interface end up, and so the interface's dipole. Melting eight pairs again in r²SCAN moved their mean barriers by up to 0.7 eV, and the standard errors leave that out.", "A stack has a gap if r²SCAN gives it over 0.3 eV at its one k-point. The others are averaged in, and the mean is unsound if they are the majority.", "By our own rule, a cell is partly crystallised if its cations' strongest Bragg peak is over half a perfect crystal's. Glassy ones have 0.15 to 0.4 of it, and some lie between.", "The hybrid's gaps of these glasses can miss those of real films by about 2 eV either way. Silica's is 9.9 eV against a measured 8.9 (Afanas'ev and Stesmans, 2000)."], "this_stack": {"electron_barrier_ev": 0.455, "hole_barrier_ev": 3.296, "r2scan_gap_at_one_k_point_ev": 1.716}, "mean_of_all_stacks": {"electron_barrier_ev": 0.796, "hole_barrier_ev": 2.954, "percent_with_a_gap": 100.0}, "partly_crystallised": false, "strongest_bragg_peak_of_the_cations": 0.217, "mean_atom_of_the_channel_faces": {"bonds_to_insulator_anions": 2.188, "bonds_to_insulator_cations": 0.062, "bonds_along_the_face": 0.0, "share_with_under_four_bonds": 0.0}, "largest_force_left_ev_angstrom": 0.053, "quench_ps": 13.8, "structure_from_learned_potential": {"lattice_angstrom": [[11.347, 0.0, 0.0], [0.0, 11.347, 0.0], [0.0, 0.0, 30.127]], "sites_fractional": [["Al", 0.0287, 0.0304, 0.4691], ["Ga", 0.261, 0.2484, 0.4571], ["Al", 0.061, 0.5071, 0.4928], ["Ga", 0.2491, 0.7361, 0.466], ["Al", 0.4976, 0.9982, 0.4883], ["Ga", 0.702, 0.2121, 0.4794], ["Al", 0.4973, 0.5239, 0.471], ["Ga", 0.7338, 0.7155, 0.4708], ["As", 0.1215, 0.3858, 0.4258], ["As", 0.3977, 0.1143, 0.4222], ["As", 0.1225, 0.8733, 0.4252], ["As", 0.3809, 0.6301, 0.417], ["As", 0.6154, 0.3707, 0.431], ["As", 0.8638, 0.1258, 0.43], ["As", 0.6197, 0.8744, 0.4312], ["As", 0.8858, 0.6109, 0.4289], ["Al", 0.9958, 0.2528, 0.3798], ["Ga", 0.2539, 0.9999, 0.3781], ["Al", 0.9932, 0.7449, 0.3787], ["Ga", 0.2477, 0.5009, 0.3761], ["Al", 0.5033, 0.2513, 0.3767], ["Ga", 0.746, 0.9951, 0.3801], ["Al", 0.5076, 0.7588, 0.376], ["Ga", 0.7535, 0.499, 0.3804], ["As", 0.1246, 0.125, 0.3296], ["As", 0.3754, 0.375, 0.3296], ["As", 0.1246, 0.625, 0.3296], ["As", 0.3754, 0.875, 0.3296], ["As", 0.6246, 0.125, 0.3296], ["As", 0.8754, 0.375, 0.3296], ["As", 0.6246, 0.625, 0.3296], ["As", 0.8754, 0.875, 0.3296], ["Al", 0.0, 0.0, 0.2825], ["Ga", 0.25, 0.25, 0.2825], ["Al", 0.0, 0.5, 0.2825], ["Ga", 0.25, 0.75, 0.2825], ["Al", 0.5, 0.0, 0.2825], ["Ga", 0.75, 0.25, 0.2825], ["Al", 0.5, 0.5, 0.2825], ["Ga", 0.75, 0.75, 0.2825], ["As", 0.1246, 0.375, 0.2354], ["As", 0.3754, 0.125, 0.2354], ["As", 0.1246, 0.875, 0.2354], ["As", 0.3754, 0.625, 0.2354], ["As", 0.6246, 0.375, 0.2354], ["As", 0.8754, 0.125, 0.2354], ["As", 0.6246, 0.875, 0.2354], ["As", 0.8754, 0.625, 0.2354], ["Al", 0.0, 0.25, 0.1883], ["Ga", 0.25, 0.0, 0.1883], ["Al", 0.0, 0.75, 0.1883], ["Ga", 0.25, 0.5, 0.1883], ["Al", 0.5, 0.25, 0.1883], ["Ga", 0.75, 0.0, 0.1883], ["Al", 0.5, 0.75, 0.1883], ["Ga", 0.75, 0.5, 0.1883], ["As", 0.1246, 0.125, 0.1412], ["As", 0.3754, 0.375, 0.1412], ["As", 0.1246, 0.625, 0.1412], ["As", 0.3754, 0.875, 0.1412], ["As", 0.6246, 0.125, 0.1412], ["As", 0.8754, 0.375, 0.1412], ["As", 0.6246, 0.625, 0.1412], ["As", 0.8754, 0.875, 0.1412], ["Al", 0.9973, 0.0039, 0.0964], ["Ga", 0.2529, 0.2512, 0.09], ["Al", 0.0072, 0.4905, 0.0935], ["Ga", 0.2502, 0.7531, 0.0947], ["Al", 0.4999, 0.0015, 0.0919], ["Ga", 0.747, 0.2572, 0.0938], ["Al", 0.5072, 0.4905, 0.0934], ["Ga", 0.7526, 0.7513, 0.0944], ["As", 0.1246, 0.3736, 0.0375], ["As", 0.3813, 0.1275, 0.0422], ["As", 0.1116, 0.8748, 0.05], ["As", 0.3872, 0.6292, 0.0509], ["As", 0.6172, 0.3583, 0.0421], ["As", 0.8895, 0.1414, 0.0498], ["As", 0.6349, 0.8805, 0.0436], ["As", 0.8782, 0.6183, 0.0524], ["Al", 0.0138, 0.2181, 0.9873], ["Ga", 0.2243, 0.0095, 0.0048], ["Al", 0.0116, 0.7235, 0.0034], ["Ga", 0.2441, 0.5329, 0.0029], ["Al", 0.5219, 0.2077, 0.9764], ["Ga", 0.7706, 0.0185, 0.0037], ["Al", 0.5283, 0.7248, 0.0002], ["Ga", 0.7385, 0.5069, 0.0071], ["O", 0.3107, 0.7378, 0.8722], ["Zr", 0.0374, 0.4749, 0.7944], ["O", 0.9008, 0.1189, 0.6378], ["Zr", 0.7846, 0.2803, 0.779], ["O", 0.3704, 0.315, 0.6761], ["O", 0.139, 0.4387, 0.5391], ["O", 0.2012, 0.9669, 0.5873], ["Zr", 0.2889, 0.9759, 0.7496], ["Zr", 0.75, 0.1719, 0.672], ["Zr", 0.1175, 0.3828, 0.6002], ["O", 0.1665, 0.0763, 0.7799], ["O", 0.6372, 0.6283, 0.9812], ["O", 0.1497, 0.6599, 0.5897], ["Zr", 0.2042, 0.1189, 0.5367], ["O", 0.0389, 0.474, 0.7174], ["Zr", 0.7164, 0.9011, 0.8578], ["Zr", 0.4832, 0.8332, 0.662], ["Zr", 0.2608, 0.751, 0.9379], ["O", 0.2786, 0.2987, 0.9241], ["O", 0.134, 0.1584, 0.8644], ["O", 0.5978, 0.3217, 0.7842], ["Zr", 0.4638, 0.7356, 0.8366], ["O", 0.1018, 0.7563, 0.9105], ["O", 0.0259, 0.4505, 0.86], ["Zr", 0.495, 0.2909, 0.7281], ["Zr", 0.4787, 0.4721, 0.8033], ["Zr", 0.2518, 0.1306, 0.9146], ["O", 0.6034, 0.8219, 0.7146], ["O", 0.3588, 0.3721, 0.7615], ["O", 0.1506, 0.6663, 0.9884], ["Zr", 0.1372, 0.7871, 0.6309], ["O", 0.2885, 0.5387, 0.6964], ["O", 0.1822, 0.5897, 0.7873], ["O", 0.3217, 0.7511, 0.5253], ["Zr", 0.0217, 0.0615, 0.8191], ["O", 0.6378, 0.5601, 0.781], ["O", 0.633, 0.0673, 0.879], ["O", 0.9373, 0.542, 0.5254], ["O", 0.4803, 0.5634, 0.8615], ["O", 0.2493, 0.9357, 0.9478], ["O", 0.6127, 0.0893, 0.5118], ["Zr", 0.3531, 0.8862, 0.5661], ["Zr", 0.4561, 0.1948, 0.6278], ["Y", 0.766, 0.6777, 0.9279], ["O", 0.9217, 0.2596, 0.9425], ["O", 0.3574, 0.0166, 0.5195], ["Zr", 0.7856, 0.6242, 0.8131], ["Zr", 0.2067, 0.3828, 0.7136], ["O", 0.4546, 0.6037, 0.5887], ["Zr", 0.4919, 0.0361, 0.8232], ["O", 0.4727, 0.9963, 0.6173], ["O", 0.4118, 0.1242, 0.7695], ["O", 0.5167, 0.3389, 0.9452], ["O", 0.4333, 0.1016, 0.9459], ["O", 0.9161, 0.199, 0.8048], ["Y", 0.899, 0.1428, 0.5627], ["O", 0.3649, 0.1062, 0.8602], ["O", 0.0775, 0.2115, 0.5814], ["O", 0.7463, 0.1181, 0.7393], ["O", 0.2905, 0.2553, 0.5176], ["O", 0.7119, 0.5446, 0.5835], ["Zr", 0.98, 0.7882, 0.746], ["Zr", 0.596, 0.6834, 0.5605], ["Zr", 0.6281, 0.9892, 0.5773], ["O", 0.1619, 0.8285, 0.7703], ["O", 0.7701, 0.7318, 0.5358], ["O", 0.7685, 0.2767, 0.5337], ["O", 0.9719, 0.4794, 0.6191], ["O", 0.6115, 0.8108, 0.6104], ["O", 0.7797, 0.7475, 0.7623], ["O", 0.8762, 0.016, 0.9543], ["O", 0.5157, 0.3637, 0.6091], ["O", 0.7243, 0.9908, 0.6677], ["O", 0.3944, 0.3613, 0.8467], ["O", 0.9265, 0.9378, 0.7753], ["Zr", 0.5317, 0.9557, 0.933], ["O", 0.5992, 0.625, 0.4951], ["O", 0.1279, 0.284, 0.665], ["Zr", 0.6818, 0.3613, 0.5835], ["O", 0.6881, 0.8699, 0.9265], ["O", 0.3277, 0.7997, 0.6271], ["O", 0.2747, 0.46, 0.6103], ["O", 0.0166, 0.0327, 0.527], ["O", 0.8268, 0.3102, 0.7143], ["Y", 0.2704, 0.2332, 0.8131], ["O", 0.6502, 0.7328, 0.8446], ["Zr", 0.4271, 0.4978, 0.6477], ["O", 0.3182, 0.559, 0.9458], ["Zr", 0.8932, 0.45, 0.6796], ["O", 0.8016, 0.9761, 0.5779], ["O", 0.7814, 0.3361, 0.6342], ["O", 0.7825, 0.58, 0.6889], ["Zr", 0.9641, 0.8895, 0.9115], ["O", 0.8606, 0.7898, 0.8724], ["O", 0.9495, 0.7734, 0.6103], ["Zr", 0.7419, 0.9303, 0.7366], ["O", 0.7787, 0.2888, 0.8739], ["O", 0.8651, 0.0227, 0.8698], ["O", 0.5464, 0.4549, 0.7049], ["O", 0.0718, 0.9225, 0.8575], ["O", 0.4168, 0.6426, 0.7794], ["O", 0.97, 0.6624, 0.7982], ["Zr", 0.2802, 0.5696, 0.5489], ["O", 0.1101, 0.7277, 0.6955], ["Zr", 0.1585, 0.1044, 0.6426], ["Zr", 0.6368, 0.6338, 0.7192], ["O", 0.132, 0.1254, 0.9719], ["O", 0.795, 0.5502, 0.8737], ["O", 0.6571, 0.1148, 0.9672], ["O", 0.6361, 0.1666, 0.6018], ["O", 0.5618, 0.1781, 0.6836], ["O", 0.2695, 0.0627, 0.6901], ["O", 0.8328, 0.498, 0.9556], ["O", 0.6535, 0.9609, 0.7978], ["O", 0.4502, 0.8022, 0.9582], ["O", 0.8543, 0.4515, 0.7891], ["Zr", 0.2618, 0.6827, 0.7366], ["O", 0.9159, 0.7707, 0.9617], ["O", 0.1374, 0.3357, 0.7741], ["O", 0.8734, 0.8449, 0.697], ["O", 0.0594, 0.9537, 0.6535], ["O", 0.1652, 0.6189, 0.4936], ["O", 0.3976, 0.4898, 0.5117], ["Zr", 0.3987, 0.4221, 0.9107], ["O", 0.1475, 0.1277, 0.471], ["O", 0.4001, 0.8987, 0.7982], ["O", 0.5312, 0.8792, 0.5349], ["O", 0.2947, 0.1707, 0.6038], ["O", 0.351, 0.8311, 0.7136], ["Y", 0.1339, 0.7428, 0.8387], ["Zr", 0.8813, 0.6309, 0.5733], ["Zr", 0.8842, 0.9297, 0.6378], ["O", 0.5061, 0.8939, 0.8711], ["Zr", 0.7835, 0.1421, 0.9114], ["Zr", 0.8872, 0.4091, 0.8997], ["O", 0.501, 0.6553, 0.6728]]}, "structure_after_r2scan": {"lattice_angstrom": [[11.347, 0.0, 0.0], [0.0, 11.347, 0.0], [0.0, 0.0, 30.127]], "sites_fractional": [["Al", 0.0235, 0.0287, 0.4672], ["Ga", 0.2571, 0.2456, 0.4576], ["Al", 0.0551, 0.5072, 0.4902], ["Ga", 0.2472, 0.7338, 0.4651], ["Al", 0.4923, 0.9962, 0.4867], ["Ga", 0.6984, 0.2088, 0.4784], ["Al", 0.4927, 0.5215, 0.4689], ["Ga", 0.7305, 0.7135, 0.471], ["As", 0.1211, 0.3827, 0.4253], ["As", 0.395, 0.1143, 0.4224], ["As", 0.121, 0.8713, 0.4249], ["As", 0.3783, 0.6301, 0.4158], ["As", 0.6147, 0.3689, 0.4305], ["As", 0.8599, 0.1257, 0.4286], ["As", 0.6192, 0.8722, 0.4309], ["As", 0.8837, 0.6105, 0.429], ["Al", 0.9951, 0.2515, 0.3794], ["Ga", 0.2524, 0.9989, 0.3781], ["Al", 0.9921, 0.7437, 0.3784], ["Ga", 0.2466, 0.4992, 0.3756], ["Al", 0.5017, 0.2499, 0.3765], ["Ga", 0.744, 0.9932, 0.3793], ["Al", 0.5072, 0.7579, 0.3756], ["Ga", 0.7523, 0.4978, 0.3802], ["As", 0.1246, 0.125, 0.3296], ["As", 0.3754, 0.375, 0.3296], ["As", 0.1246, 0.625, 0.3296], ["As", 0.3754, 0.875, 0.3296], ["As", 0.6246, 0.125, 0.3296], ["As", 0.8754, 0.375, 0.3296], ["As", 0.6246, 0.625, 0.3296], ["As", 0.8754, 0.875, 0.3296], ["Al", 0.0, 0.0, 0.2825], ["Ga", 0.25, 0.25, 0.2825], ["Al", 0.0, 0.5, 0.2825], ["Ga", 0.25, 0.75, 0.2825], ["Al", 0.5, 0.0, 0.2825], ["Ga", 0.75, 0.25, 0.2825], ["Al", 0.5, 0.5, 0.2825], ["Ga", 0.75, 0.75, 0.2825], ["As", 0.1246, 0.375, 0.2354], ["As", 0.3754, 0.125, 0.2354], ["As", 0.1246, 0.875, 0.2354], ["As", 0.3754, 0.625, 0.2354], ["As", 0.6246, 0.375, 0.2354], ["As", 0.8754, 0.125, 0.2354], ["As", 0.6246, 0.875, 0.2354], ["As", 0.8754, 0.625, 0.2354], ["Al", 0.0, 0.25, 0.1883], ["Ga", 0.25, 0.0, 0.1883], ["Al", 0.0, 0.75, 0.1883], ["Ga", 0.25, 0.5, 0.1883], ["Al", 0.5, 0.25, 0.1883], ["Ga", 0.75, 0.0, 0.1883], ["Al", 0.5, 0.75, 0.1883], ["Ga", 0.75, 0.5, 0.1883], ["As", 0.1246, 0.125, 0.1412], ["As", 0.3754, 0.375, 0.1412], ["As", 0.1246, 0.625, 0.1412], ["As", 0.3754, 0.875, 0.1412], ["As", 0.6246, 0.125, 0.1412], ["As", 0.8754, 0.375, 0.1412], ["As", 0.6246, 0.625, 0.1412], ["As", 0.8754, 0.875, 0.1412], ["Al", 0.9962, 0.0042, 0.0955], ["Ga", 0.2515, 0.2511, 0.09], ["Al", 0.0053, 0.4915, 0.093], ["Ga", 0.2489, 0.7533, 0.0947], ["Al", 0.4984, 0.002, 0.0915], ["Ga", 0.7459, 0.2571, 0.0937], ["Al", 0.5054, 0.4912, 0.0929], ["Ga", 0.7516, 0.7512, 0.0946], ["As", 0.1211, 0.3717, 0.0364], ["As", 0.3774, 0.1259, 0.0407], ["As", 0.1085, 0.8718, 0.0486], ["As", 0.3828, 0.6286, 0.0497], ["As", 0.6134, 0.3557, 0.0411], ["As", 0.8851, 0.1398, 0.0482], ["As", 0.6308, 0.8774, 0.0426], ["As", 0.8743, 0.6177, 0.0513], ["Al", 0.0094, 0.2165, 0.9862], ["Ga", 0.2204, 0.0068, 0.0034], ["Al", 0.0068, 0.7219, 0.0018], ["Ga", 0.2405, 0.5311, 0.0016], ["Al", 0.5145, 0.2031, 0.9751], ["Ga", 0.7653, 0.0151, 0.0024], ["Al", 0.5229, 0.7225, 0.9988], ["Ga", 0.7339, 0.5053, 0.0063], ["O", 0.3034, 0.7335, 0.8705], ["Zr", 0.0308, 0.4704, 0.7926], ["O", 0.8932, 0.1136, 0.6372], ["Zr", 0.7786, 0.2762, 0.7783], ["O", 0.3628, 0.3072, 0.6752], ["O", 0.1313, 0.436, 0.537], ["O", 0.1947, 0.955, 0.5846], ["Zr", 0.2829, 0.9712, 0.7488], ["Zr", 0.7441, 0.1663, 0.6719], ["Zr", 0.1114, 0.3793, 0.5979], ["O", 0.1599, 0.0722, 0.7781], ["O", 0.6313, 0.6256, 0.9796], ["O", 0.1435, 0.6558, 0.5872], ["Zr", 0.1965, 0.1102, 0.5357], ["O", 0.0322, 0.4695, 0.7155], ["Zr", 0.7081, 0.895, 0.8562], ["Zr", 0.4772, 0.827, 0.6605], ["Zr", 0.255, 0.7479, 0.9366], ["O", 0.2695, 0.2934, 0.9196], ["O", 0.1262, 0.1487, 0.8625], ["O", 0.5909, 0.3149, 0.7826], ["Zr", 0.4561, 0.7324, 0.8351], ["O", 0.0961, 0.7545, 0.9085], ["O", 0.0189, 0.4485, 0.8582], ["Zr", 0.486, 0.2827, 0.7279], ["Zr", 0.472, 0.4681, 0.8015], ["Zr", 0.2446, 0.1231, 0.9134], ["O", 0.5985, 0.815, 0.7125], ["O", 0.3503, 0.3679, 0.76], ["O", 0.1452, 0.6632, 0.986], ["Zr", 0.1325, 0.7848, 0.6277], ["O", 0.2808, 0.5342, 0.6943], ["O", 0.1767, 0.5838, 0.785], ["O", 0.3203, 0.7447, 0.5244], ["Zr", 0.0148, 0.0562, 0.817], ["O", 0.6322, 0.5545, 0.7796], ["O", 0.6264, 0.0623, 0.8768], ["O", 0.9326, 0.5412, 0.5234], ["O", 0.4717, 0.5597, 0.8591], ["O", 0.2426, 0.9333, 0.9455], ["O", 0.6079, 0.0876, 0.51], ["Zr", 0.3512, 0.881, 0.5646], ["Zr", 0.449, 0.1884, 0.6273], ["Y", 0.7594, 0.6714, 0.9265], ["O", 0.916, 0.2541, 0.9407], ["O", 0.3492, 0.01, 0.5171], ["Zr", 0.7799, 0.6199, 0.8118], ["Zr", 0.1997, 0.3789, 0.7124], ["O", 0.4505, 0.5935, 0.5869], ["Zr", 0.4865, 0.0329, 0.8222], ["O", 0.4674, 0.9904, 0.6159], ["O", 0.4054, 0.1214, 0.7681], ["O", 0.5087, 0.333, 0.9431], ["O", 0.4262, 0.0973, 0.9438], ["O", 0.9121, 0.1959, 0.8028], ["Y", 0.8929, 0.14, 0.5621], ["O", 0.3568, 0.1006, 0.8582], ["O", 0.0719, 0.2067, 0.5808], ["O", 0.7419, 0.1125, 0.7385], ["O", 0.2813, 0.2493, 0.5185], ["O", 0.7072, 0.5366, 0.5822], ["Zr", 0.9753, 0.7824, 0.7435], ["Zr", 0.5939, 0.6732, 0.5598], ["Zr", 0.6221, 0.9859, 0.5753], ["O", 0.158, 0.8222, 0.7686], ["O", 0.7654, 0.7262, 0.5355], ["O", 0.7629, 0.2724, 0.5329], ["O", 0.964, 0.4747, 0.6169], ["O", 0.6017, 0.8057, 0.6074], ["O", 0.7748, 0.7413, 0.7601], ["O", 0.8695, 0.011, 0.952], ["O", 0.5076, 0.3572, 0.6084], ["O", 0.7183, 0.9852, 0.6669], ["O", 0.3901, 0.3561, 0.8444], ["O", 0.9218, 0.9334, 0.7719], ["Zr", 0.5265, 0.9519, 0.9323], ["O", 0.5935, 0.6229, 0.4937], ["O", 0.1208, 0.2805, 0.6636], ["Zr", 0.6741, 0.3534, 0.583], ["O", 0.6823, 0.8644, 0.9242], ["O", 0.3238, 0.7928, 0.6252], ["O", 0.2688, 0.4542, 0.608], ["O", 0.0097, 0.0324, 0.525], ["O", 0.8191, 0.3054, 0.7131], ["Y", 0.2629, 0.229, 0.8126], ["O", 0.6419, 0.7275, 0.8418], ["Zr", 0.4202, 0.4912, 0.6464], ["O", 0.3121, 0.5542, 0.9436], ["Zr", 0.8864, 0.4437, 0.678], ["O", 0.7953, 0.9728, 0.5764], ["O", 0.7766, 0.3284, 0.6328], ["O", 0.7743, 0.5723, 0.6868], ["Zr", 0.9556, 0.884, 0.9093], ["O", 0.8525, 0.7822, 0.8698], ["O", 0.944, 0.7701, 0.6083], ["Zr", 0.7366, 0.9235, 0.7353], ["O", 0.7737, 0.2829, 0.8721], ["O", 0.8568, 0.0172, 0.8672], ["O", 0.5372, 0.4487, 0.704], ["O", 0.0611, 0.9147, 0.8543], ["O", 0.4115, 0.639, 0.7771], ["O", 0.9644, 0.657, 0.7961], ["Zr", 0.2762, 0.5638, 0.547], ["O", 0.1058, 0.7259, 0.6932], ["Zr", 0.1517, 0.102, 0.6422], ["Zr", 0.6299, 0.6275, 0.7178], ["O", 0.127, 0.1231, 0.9704], ["O", 0.7866, 0.5434, 0.8718], ["O", 0.6492, 0.1077, 0.965], ["O", 0.6275, 0.1624, 0.6], ["O", 0.556, 0.1735, 0.6826], ["O", 0.2634, 0.0578, 0.6892], ["O", 0.8268, 0.4937, 0.9539], ["O", 0.6461, 0.9542, 0.7958], ["O", 0.4439, 0.7994, 0.9566], ["O", 0.8479, 0.4475, 0.7867], ["Zr", 0.2566, 0.6788, 0.735], ["O", 0.9107, 0.7654, 0.9592], ["O", 0.1301, 0.331, 0.7727], ["O", 0.8678, 0.8377, 0.6949], ["O", 0.0526, 0.9509, 0.6511], ["O", 0.1625, 0.6158, 0.4916], ["O", 0.3905, 0.4845, 0.5084], ["Zr", 0.391, 0.4166, 0.9088], ["O", 0.145, 0.1222, 0.4694], ["O", 0.3948, 0.895, 0.7967], ["O", 0.5255, 0.881, 0.5321], ["O", 0.2884, 0.1594, 0.6032], ["O", 0.3461, 0.8269, 0.712], ["Y", 0.1261, 0.7366, 0.8374], ["Zr", 0.8785, 0.624, 0.5729], ["Zr", 0.878, 0.9247, 0.6364], ["O", 0.5001, 0.8899, 0.8697], ["Zr", 0.7776, 0.1358, 0.9099], ["Zr", 0.8808, 0.4043, 0.8986], ["O", 0.497, 0.6492, 0.6704]]}, "definitions": "The barrier for holes is the channel's valence edge less the insulator's, and that for electrons is the insulator's conduction edge less the channel's. By our own rule, the glass's valence edge passes over one filled level for every 20 anions, which in oxides usually puts it 0.2 to 0.7 eV under the highest, and with nitrogen can put it further. Its conduction edge passes over up to as many empty levels that are spread over fewer than ten atoms.", "run_times": ["r²SCAN and HSE06 on the channel's crystal in our DFT code (8 atoms): 41 s on 16 vCPUs (AMD EPYC).", "melt, quench and vibrations of the glass with PET-MAD, 6 runs (103 atoms): 875 to 2,463 s each on 4 vCPUs (AMD EPYC, Intel Xeon).", "r²SCAN relaxation of the glass in our DFT code, 6 runs (103 atoms): 186 to 377 s each on 16 vCPUs (AMD EPYC).", "levels of the glass in our DFT code, once with HSE06 and twice with dielectric-dependent PBE0, 6 runs (103 atoms): 260 to 349 s each on 16 vCPUs (AMD EPYC, Intel Xeon).", "melt and quench of the insulator on the channel with PET-MAD, 10 runs (224 atoms): 934 to 1,354 s each on 16 vCPUs (AMD EPYC, Intel Xeon).", "r²SCAN relaxation of the stack in our DFT code, 10 runs (224 atoms): 198 to 638 s each on 16 vCPUs (AMD EPYC, Intel Xeon)."]}